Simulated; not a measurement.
{"formula": "HfS2", "space_group": "P-3m1", "property": "a dopant's or impurity's charge states, levels and formation energy", "of": {"defect": "I on S's site"}, "series": ["Guests on S's site in HfS2 (P-3m1)", "I on S's site in different crystals"], "results": {"r²SCAN+rVV10": {"method": {"name": "r²SCAN+rVV10 supercell at one k-point, searched from several starting structures in PBEsol, corrected for its size, and set against HSE06's band edges, with the energies of the states that are stable or nearly so from a larger supercell of 108 atoms at four k-points", "program": "VASP 6.6.1 for the supercells and the alignment of the band edges, and our DFT code for the host's permittivities, gap in HSE06 and competing phases, with our own scripts for the search, the relaxations and the size correction", "known_error": "As it's run here, 16 levels of single donors were 0.12 eV from measured ones on average, or 39% of their mean depth. It gave no value for 4 more, which may be the harder ones. The tests of the method as it's run here weren't blind: the calculation, and our rules for which values count, were refined after results on those cases had been seen, though nothing was fitted to them. With earlier builds and no larger supercell, a blind test missed our pass mark on 20 donors, whose depths were 0.15 eV from measured ones on average (75% of the mean depth). Formation energies were checked only for 8 interstitial 3d metals in Si, and were 0.43 eV (16%) from measured ones on average, and mostly too low.", "formation_energies": "They are VASP's, all lowered by 0.01 eV, which is our DFT code's difference from it on single points at a charge of +1, each with its own elements. That is because VASP's PAW files here are lighter."}, "values": {"host_band_gap_in_HSE06_eV": 1.85, "stable_charges": [1, 0], "further_charges_may_be_stable": true, "transition_levels": [{"charges": "+1/0", "rests_on": "a hydrogen-like model with r²SCAN's band mass", "above_valence_band_eV": 1.83, "below_conduction_band_eV": 0.02, "kind": "shallow donor"}], "formation_energy_with_fermi_level_at_valence_band_top_eV": {"+1": -1.02, "0": 0.81}, "formation_energy_with_fermi_level_in_mid_gap_eV": -0.09, "growth_for_these_energies": {"favours_the_defect": "most", "chemical_potentials_from_elements_at_0_K_eV": {"I": -1.06, "S": -1.82}, "in_equilibrium_with": ["I₂ gas at 1000 K and 1 bar", "solid Hf₃S₅ (structure from our own calculations)"]}}, "bader_charges": {"method": "Bader's partition of r²SCAN+rVV10's density in our DFT code, on VASP's structures and spins, in units of e. They are usually much smaller than formal charges.", "by_the_cell's_charge": {"+1": {"guest": -0.49, "atom_that_it_replaces": -1.12, "nearest_neighbours": [{"element": "Hf", "count": 3, "mean_charge": 2.21, "in_the_perfect_crystal": 2.25}, {"element": "S", "count": 3, "mean_charge": -1.13, "in_the_perfect_crystal": -1.12}]}}}, "second_code": {"method": "Our DFT code repeated the stable states in r²SCAN+rVV10 as single points on VASP's structures and spins, with its own PAW files and its own energies of the elements. It then searched each for a lower electronic state, with the spin free and the atoms held. The structures, the band edges, any change in a larger supercell and any hydrogen-like estimate are taken from the first calculation, so those aren't checked.", "formation_energy_from_the_elements_in_mid_gap": {"VASP_eV": 0.67, "dft_eV": 0.67, "difference_as_percent": -0.7}, "search_by_charge": {"+1": "It found no state more than 0.05 eV lower."}}}, "HSE06": {"method": {"name": "HSE06 supercell at one k-point, with the atoms relaxed from where r²SCAN+rVV10 left them after a search in PBEsol, and corrected for its size, with r²SCAN+rVV10's changes of energy in a larger supercell of 108 atoms at four k-points", "program": "Our DFT code, after the semilocal runs in VASP 6.6.1, with our own scripts for the search, the relaxations and the size correction", "known_error": "As it's run here, 19 levels of single donors were 0.10 eV from measured ones on average, or 32% of their mean depth. It gave no value for 1 more, which may be the harder ones. The tests of the method as it's run here weren't blind: the calculation, and our rules for which values count, were refined after results on those cases had been seen, though nothing was fitted to them. With an earlier build of VASP, no larger supercell and the atoms held, a blind test missed our pass mark on 20 donors, whose depths were 0.13 eV from measured ones on average (59% of the mean depth)."}, "values": {"host_band_gap_eV": 1.86, "stable_charges": [1, 0], "further_charges_may_be_stable": true, "transition_levels": [{"charges": "+1/0", "above_valence_band_eV": 1.72, "below_conduction_band_eV": 0.14, "doubt": "One of its states may have a widely spread carrier, so it is less sure"}]}}, "DD-RSH-CAM": {"method": {"name": "DD-RSH-CAM supercell at one k-point, with the atoms relaxed from where r²SCAN+rVV10 left them after a search in PBEsol, and corrected for its size, with r²SCAN+rVV10's changes of energy in a larger supercell of 108 atoms at four k-points", "program": "Our DFT code, after the semilocal runs in VASP 6.6.1, with our own scripts for the search, the relaxations and the size correction", "known_error": "As it's run here, 20 levels of single donors were 0.15 eV from measured ones on average, or 50% of their mean depth, and mostly too deep. The tests of the method as it's run here weren't blind: the calculation, and our rules for which values count, were refined after results on those cases had been seen, though nothing was fitted to them. With an earlier build of VASP, no larger supercell and the atoms held, a blind test missed our pass mark on 17 donors, whose depths were 0.19 eV from measured ones on average (79% of the mean depth)."}, "values": {"stable_charges": null, "transition_levels": null}}}, "agreement": "The functionals r²SCAN+rVV10 and HSE06 agree that this defect can turn positive (a donor level), and that it is stable at a charge of +1 and 0. A level counts here however deep it is, and needn't dope the crystal. Further charges may be stable in each. The defect has no settled list of charges in DD-RSH-CAM. The one level that can be compared is (+1/0): r²SCAN+rVV10 and HSE06 put it 99% and 92% of the way up their gaps, and differ by 7% of the gap. In r²SCAN+rVV10 it is taken as shallow, with a hydrogen-like model's depth. Levels that aren't settled in DD-RSH-CAM are left out of this comparison, and may differ more. These results aren't independent: the hybrids start from r²SCAN+rVV10's structures and spins, or from each other's, and try no other charge, and r²SCAN+rVV10 takes HSE06's band edges.", "formation_energy_from_the_elements_in_mid_gap": {"about": "The guest comes from its element at 0 K, and any atom that it replaces returns to its own, so no compound limits their chemical potentials. The Fermi level is in the middle of HSE06's gap, and each method has its own lowest charge there. The elements have r²SCAN's structures and magnetic orders in each method, but for weak moments and moves worth under 0.05 eV, and any change that r²SCAN found in a larger supercell is added in each. Unless it's noted otherwise, the r²SCAN and rev-vdW-DF2 values are VASP's, shifted by our DFT code's difference from it on single points in r²SCAN. The HSE06 value comes from the same code and supercells as its levels, with no dispersion forces. The rev-vdW-DF2 value comes from single points in VASP on r²SCAN's structures and spins, at each charge within 0.5 eV of the lowest in r²SCAN. HSE06's and rev-vdW-DF2's formation energies haven't been checked against measurements.", "r²SCAN+rVV10": {"program": "VASP, shifted towards our DFT code", "charge": 1, "energy_eV": 0.67}, "HSE06": {"program": "our DFT code", "charge": 1, "energy_eV": 0.67, "by_charge_with_fermi_level_at_valence_band_top_eV": {"+1": -0.26, "0": 1.46}}, "rev-vdW-DF2": {"program": "VASP, shifted towards our DFT code", "charge": 1, "energy_eV": 0.57}, "agreement": {"on_the_sign": "they agree", "spread_eV": 0.1, "spread_as_percent_of_the_mean_size": 16}}, "explaining_quantities": {"about": "These are for the first supercell, and the charges that came out stable, except those whose energy is only an estimate. Each functional relaxes from the last one's structure, and stops once it's predicted to gain under 8 meV more (16 in r²SCAN, after its first step), so distances may be a few hundredths of an Å off its own minimum, or still the last one's. One k-point can split bonds that should be equal, by as much as 6% for a soft centre in a narrow gap, and so a splitting of that size doesn't show a real distortion. A guest's move off its site may be false too. Orbitals are Kohn–Sham ones at the supercell's one k-point, which misses the band edges, and count from that functional's own valence-band top with no correction for the cell's charge, so they aren't transition levels. The nearest atoms needn't all be bonded.", "host_band_edges_on_r²SCAN+rVV10's_structure_with_the_mean_potentials_aligned": {"r²SCAN+rVV10": {"valence_band_top_eV": 0.0, "conduction_band_bottom_eV": 1.35}, "HSE06": {"valence_band_top_eV": -0.3, "conduction_band_bottom_eV": 1.55}}, "host_static_permittivity_in_r²SCAN_principal_values": [5.4, 35.5, 35.5], "r²SCAN+rVV10": {"moments_and_shares": "within VASP's atomic spheres", "nearest_atoms_of_the_replaced_atom_Å": {"Hf": [2.54, 2.54, 2.54]}, "by_charge": {"+1": {"nearest_atoms_Å": {"Hf": [2.94, 2.95, 2.96], "S": [3.43, 3.43, 3.44, 3.63, 3.64, 3.64, 3.65, 3.65, 3.65]}, "guest_off_its_site_Å": 0.36, "largest_move_of_a_host_atom_Å": 0.2, "the_cell's_moment_μB": 0, "highest_filled_orbital": {"eV": -0.26, "percent_on_the_guest": 3}, "lowest_empty_orbital": {"eV": 1.32, "percent_on_the_guest": 1}}}}, "HSE06": {"moments_and_shares": "Hirshfeld's and Voronoi's, in our DFT code", "nearest_atoms_of_the_replaced_atom_Å": {"Hf": [2.54, 2.54, 2.54]}, "by_charge": {"+1": {"nearest_atoms_Å": {"Hf": [2.94, 2.95, 2.96], "S": [3.43, 3.43, 3.43, 3.63, 3.64, 3.64, 3.64, 3.64, 3.64]}, "guest_off_its_site_Å": 0.35, "largest_move_of_a_host_atom_Å": 0.21, "the_cell's_moment_μB": 0, "highest_filled_orbital": {"eV": -0.27, "percent_on_the_guest": 2}, "lowest_empty_orbital": {"eV": 1.85, "percent_on_the_guest": 1}}, "0": {"nearest_atoms_Å": {"Hf": [2.93, 2.93, 2.94], "S": [3.45, 3.45, 3.45, 3.64, 3.64, 3.64, 3.64, 3.64, 3.65]}, "guest_off_its_site_Å": 0.33, "largest_move_of_a_host_atom_Å": 0.2, "the_cell's_moment_μB": 1, "moment_on_the_guest_μB": 0.01, "highest_filled_orbital": {"eV": 1.72, "percent_on_the_guest": 1}, "lowest_empty_orbital": {"eV": 2.07, "percent_on_the_guest": 0}}}}, "DD-RSH-CAM": {"moments_and_shares": "Hirshfeld's and Voronoi's, in our DFT code", "nearest_atoms_of_the_replaced_atom_Å": {"Hf": [2.54, 2.54, 2.54]}, "by_charge": {"+1": {"is_settled": false, "nearest_atoms_Å": {"Hf": [2.95, 2.95, 2.96], "S": [3.42, 3.42, 3.43, 3.63, 3.63, 3.63, 3.64, 3.64, 3.64]}, "guest_off_its_site_Å": 0.35, "largest_move_of_a_host_atom_Å": 0.21, "the_cell's_moment_μB": 0, "highest_filled_orbital": {"eV": -0.28, "percent_on_the_guest": 2}, "lowest_empty_orbital": {"eV": 2.06, "percent_on_the_guest": 1}}, "0": {"is_settled": false, "nearest_atoms_Å": {"Hf": [2.94, 2.94, 2.94], "S": [3.43, 3.44, 3.44, 3.63, 3.64, 3.64, 3.64, 3.64, 3.65]}, "guest_off_its_site_Å": 0.34, "largest_move_of_a_host_atom_Å": 0.2, "the_cell's_moment_μB": 1, "moment_on_the_guest_μB": 0.01, "highest_filled_orbital": {"eV": 1.69, "percent_on_the_guest": 1}, "lowest_empty_orbital": {"eV": 2.27, "percent_on_the_guest": 0}}}}}, "structure": {"host": {"relaxed_in": "r²SCAN+rVV10", "relaxed_by": "our DFT code", "cell": {"a": 3.63, "c": 5.88}, "sites": [["Hf", "1a", 0, 0, 0], ["S", "2d", "1/3", "2/3", 0.2446]], "starting_structure": "a calculated one from the Materials Project"}, "defect_in_r²SCAN+rVV10": {"supercell_vectors_Å": [[10.891, 0.0, 0.0], [5.446, 9.432, 0.0], [0.0, 0.0, 11.76]], "the_16_nearest_atoms_from_the_guest_by_charge_Å": {"+1": [["Hf", 0.0, -2.21, -1.95], ["Hf", -1.92, 1.1, -1.94], ["Hf", 1.93, 1.11, -1.95], ["S", -1.82, -1.06, 2.71], ["S", 0.01, 2.11, 2.71], ["S", 1.83, -1.06, 2.71], ["S", -3.61, 0.0, -0.41], ["S", -1.8, -3.13, -0.41], ["S", -1.82, 3.13, -0.41], ["S", 1.8, -3.14, -0.41], ["S", 3.63, 0.01, -0.41], ["S", 1.83, 3.14, -0.41], ["S", 0.0, 2.07, -3.25], ["S", 1.8, -1.03, -3.25], ["S", -1.79, -1.03, -3.27], ["Hf", -3.63, -2.1, -1.85]]}}}, "notes": {"on all the methods": ["Charges from +1 to −1 were calculated, in a supercell of 54 atoms whose images lie 10.9 Å apart. There, at one mean-value k-point, away from Γ, VASP relaxed 26 defect structures with PBEsol, and then, with r²SCAN+rVV10, the best at each charge that the defect held. A relaxation stops, often at its first step in the second functional, once it is predicted to gain under 4 meV more in the first or 8 meV in the second (16 after its first step), and that gain is counted. One that runs out of steps may have up to 50 meV left. The size correction (after Kumagai and Oba) uses a static permittivity of 5 to 36 by axis. Of the structures in PBEsol, 16 began from random distortions, at charges of +1 and 0, and six of these came to no usable end. Where PBEsol left other forms near the best there, the lowest few were relaxed in r²SCAN+rVV10 too. That stage found no clearly lower state that is counted.", "Every value leaves out spin–orbit coupling, which in r²SCAN+rVV10 hardly changes the host's gap.", "The host was relaxed with its symmetry kept. On a coarser k-mesh that both codes took, VASP's gap with the supercell's PAW files differs from our DFT code's in HSE06 by −0.019 eV (−1.0%), and in DD-RSH-CAM by −0.070 eV (−3.4%). The conduction-band bottom is set by our DFT code's gap, so depths below it from VASP's cells would change by as much against VASP's own.", "DD-RSH-CAM's share of exact exchange comes from the electronic permittivity in r²SCAN, and wasn't made self-consistent. Fitted to the screening in the random-phase approximation on r²SCAN's bands, its inverse range is 1.31 Å⁻¹.", "The search can still miss a lower structure. In 91 settled defects of a random sample, twelve further random starting structures at each charge that they held lowered the least energy at some Fermi level by over 0.1 eV in 11, in r²SCAN's first supercell. The median of those falls was 0.4 eV (17% of the gap), and the largest 1.9 eV. Counting unstable charges too, 27 of 424 states fell by over 0.1 eV. This record's values include no such further random structures.", "To scale any error here, 0.1 eV is 5.4% of this crystal's gap in HSE06. The tests and other runs of ours that the methods' notes cite mostly used earlier builds of the programs."], "on r²SCAN+rVV10": ["Aligned by the mean electrostatic potential, HSE06's valence-band top lies 0.30 eV below r²SCAN+rVV10's, and its conduction-band bottom 0.20 eV above r²SCAN+rVV10's, whose gap is 1.35 eV with the supercell's settings. Unless it is said below, a deep level stays put while those edges move, so its depth changes by that edge's shift.", "With r²SCAN+rVV10, VASP also relaxed the states that are stable or nearly so in a larger supercell, of 108 atoms whose images lie 13.9 Å apart, and corrected them likewise. That changed their energies by −0.05 eV at +1 and −0.11 eV at 0. In that cell they and the perfect crystal were last relaxed with four k-points in place of one, which by itself changed their energies by up to 0.01 eV, except that a state with a trapped or a widely spread carrier kept one, and takes that change from a state without it. The results include those changes, while the structures are the first cell's. Any other charge takes the change of the nearest one that was repeated. Counting from the valence-band top, the first cell alone gave (+1/0) shallow, about 0.024 eV from the conduction-band bottom by a hydrogen-like model.", "The level (+1/0) is shallow: no deeper state of its electron was found by a search that began in PBEsol, and a hydrogen-like model with a calculated band mass of 0.63 free-electron masses binds it by roughly 0.024 eV.", "At a charge of +1, it has 3 Hf at 2.95 Å and 3 S at 3.43 Å, where S had 3 Hf at 2.54 Å, and lies 0.4 Å off the site.", "At a charge of −1 the extra electrons spread widely from each of the search's usual starting structures that settled in PBEsol, whose conduction band lies too low. So four distorted starting structures were relaxed again at a k-point where that band lies 0.26 eV higher. None gave a settled structure with those electrons localised in the gap. A DX centre isn't ruled out.", "I₂ is taken as no richer than at 1000 K and 1 bar, and all else is at 0 K. With the Fermi level less than 1.02 eV above the valence-band top its energy is below zero, so it would form until it had pushed the Fermi level back.", "The supercell's shape and volume were held, and the strain around this I reaches its images, so the formation energies may be too high or too low.", "The chemical potentials rest on energies at 0 K in r²SCAN+rVV10, by our DFT code, of the elements, the host and any competing phases, each relaxed within its symmetry and searched for lower magnetic states in small cells. Those phases were picked from lists of known and predicted crystals by earlier calculations and learned potentials' estimates, so one may have been missed. Unmeasured cells that seem to be only the host with a little of the guest weren't counted.", "The potentials depend on a compound of which our lists have no measured structure. If it isn't really so stable, the defect would usually cost less.", "Only the nearest neighbours are listed, so longer bonds may be left out."], "on HSE06": ["Our DFT code then relaxed the perfect cell and two of the defect's structures in HSE06, on the same lattice but without dispersion forces. The perfect cell's atoms moved by up to 0.01 Å, which gained 0.01 eV, and the defect's structures were given the same moves beforehand. The valence-band top and the gap of 1.86 eV are HSE06's by our DFT code for the crystal's own cell, whose atoms were relaxed likewise, but on a k-mesh and with its symmetry kept. That widened the gap by 0.01 eV.", "A carrier is widely spread in the hybrid. Such an electron's level is less sure.", "At each structure's end our DFT code searched for a lower electronic state, with the net spin free. The atoms were held in that search, so it can miss a state that is lower only once they have moved. For the states that count it found none more than 0.03 eV lower.", "With r²SCAN+rVV10, VASP also relaxed the states that are stable or nearly so in a larger supercell, of 108 atoms whose images lie 13.9 Å apart, and corrected them likewise. That changed their energies by −0.05 eV at +1 and −0.11 eV at 0. In that cell they and the perfect crystal were last relaxed with four k-points in place of one, which by itself changed their energies by up to 0.01 eV, except that a state with a trapped or a widely spread carrier kept one, and takes that change from a state without it. HSE06 wasn't run in that cell, and its energies at those charges are given the same changes. Any other charge takes the change of the nearest one that was repeated.", "As the Fermi level rises through the gap, the defect's charge goes from +1 to 0. (+1/0) lies 1.72 eV above the valence-band top and 0.14 eV below the conduction-band bottom. No negative state was found to be stable in the gap.", "Counting from the valence-band top, the study from r²SCAN+rVV10's energies, in HSE06's gap of 1.85 eV on r²SCAN's structure, has (+1/0) shallow, about 0.024 eV from the conduction-band bottom by a hydrogen-like model.", "At a charge of +1, it has 3 Hf at 2.95 Å and 3 S at 3.43 Å, where S had 3 Hf at 2.55 Å, and lies 0.4 Å off the site. At a charge of 0, with one unpaired electron, it has 3 Hf at 2.93 Å and 3 S at 3.45 Å, where S had 3 Hf at 2.55 Å, and lies 0.3 Å off the site.", "The defect's own relaxation in HSE06 gained 0.02 eV at +1 and 0.01 eV at 0. At a charge of 0 a carrier has a wide orbital, which in so small a cell gains up to 0.11 eV too much by exchange with itself, so it may be bound that much less.", "At a charge of −1 the extra electrons spread widely from each of the search's usual starting structures that settled in PBEsol, whose conduction band lies too low. So four distorted starting structures were relaxed again at a k-point where that band lies 0.26 eV higher. None gave a settled structure with those electrons localised in the gap. A DX centre isn't ruled out.", "Only the nearest neighbours are listed, so longer bonds may be left out."], "on DD-RSH-CAM": ["Our DFT code then relaxed the perfect cell and two of the defect's structures in DD-RSH-CAM, on the same lattice but without dispersion forces. The perfect cell's atoms moved by up to 0.01 Å, which gained 0.02 eV, and the defect's structures were given the same moves beforehand. The valence-band top and the gap of 2.07 eV are DD-RSH-CAM's by our DFT code for the crystal's own cell, whose atoms were relaxed likewise, but on a k-mesh and with its symmetry kept. That hardly changed the gap. DD-RSH-CAM's share of exact exchange falls from 100% at short range to 13% at long range, which is the inverse of the crystal's electronic permittivity, and is half way between at 0.4 Å. Where a band edge is made of d levels whose shell isn't full, DD-RSH-CAM's gap can be far too wide: by 1 to 3 eV in the monoxides from MnO to NiO (Liu et al., 2020, J. Phys.: Condens. Matter 32, 015502). In our tests it is 0.7 eV too wide in TiO₂, whose shell is empty, and in LiCoO₂, whose cobalt has no moment, it is 6.5 eV where HSE06 gives 4.2.", "At each structure's end our DFT code searched for a lower electronic state, with the net spin free. The atoms were held in that search, so it can miss a state that is lower only once they have moved. For the states that count it found none more than 0.03 eV lower.", "With r²SCAN+rVV10, VASP also relaxed the states that are stable or nearly so in a larger supercell, of 108 atoms whose images lie 13.9 Å apart, and corrected them likewise. That changed their energies by −0.05 eV at +1 and −0.11 eV at 0. In that cell they and the perfect crystal were last relaxed with four k-points in place of one, which by itself changed their energies by up to 0.01 eV, except that a state with a trapped or a widely spread carrier kept one, and takes that change from a state without it. DD-RSH-CAM wasn't run in that cell, and its energies at those charges are given the same changes. Any other charge takes the change of the nearest one that was repeated.", "Its levels in DD-RSH-CAM aren't settled, since at a charge of 0 a carrier has a wide orbital, which in so small a cell gains up to 0.2 eV too much by exchange with itself.", "Counting from the valence-band top, the study from r²SCAN+rVV10's energies, in HSE06's gap of 1.9 eV, has (+1/0) shallow, about 0.024 eV from the conduction-band bottom by a hydrogen-like model.", "These further numbers aren't settled. By DD-RSH-CAM's own states, at +1 and 0, (+1/0) lies 0.25 eV below the conduction-band bottom. The energy of so spread an electron depends on the cell. At its one k-point, the perfect crystal's lowest empty level lies 0.25 eV above the conduction-band bottom, and the electron gains up to 0.23 eV by exchange with itself."]}, "run_times": ["HSE06 single point, with a search for lower states, in our DFT code (54 atoms): 207 s on 8 vCPUs (AMD EPYC).", "HSE06 relaxation, with a search for lower states, in our DFT code, 3 runs (54 atoms): 173 to 1,499 s each on 8 vCPUs (AMD EPYC, Intel Xeon).", "HSE06 band edges of the host in our DFT code (3 atoms): 7 s on 16 vCPUs (AMD EPYC).", "HSE06 relaxation of the host's own cell in our DFT code (3 atoms): 13 s on 8 vCPUs (Intel Xeon).", "HSE06 band edges of the host in our DFT code (3 atoms): 11 s on 8 vCPUs (AMD EPYC).", "DD-RSH-CAM single point, with a search for lower states, in our DFT code (54 atoms): 289 s on 8 vCPUs (AMD EPYC).", "DD-RSH-CAM relaxation, with a search for lower states, in our DFT code, 3 runs (54 atoms): 166 to 996 s each on 8 vCPUs (AMD EPYC).", "DD-RSH-CAM band edges of the host in our DFT code (3 atoms): 7 s on 16 vCPUs (AMD EPYC).", "DD-RSH-CAM relaxation of the host's own cell in our DFT code (3 atoms): 11 s on 8 vCPUs (AMD EPYC).", "DD-RSH-CAM band edges of the host in our DFT code (3 atoms): 16 s on 8 vCPUs (Intel Xeon).", "HSE06 single point of a reference in our DFT code, 2 runs (4 to 32 atoms): 17 to 44 s each on 8 vCPUs (AMD EPYC).", "r²SCAN+rVV10 single point, with a search for lower states, in our DFT code, 2 runs (54 atoms): 95 to 123 s each on 8 vCPUs (Intel Xeon).", "r²SCAN+rVV10 single point of a reference in our DFT code, 2 runs (4 to 32 atoms): 6 to 7 s each on 8 vCPUs (AMD EPYC, Intel Xeon)."]}